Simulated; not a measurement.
{"formula": "K2PbPuBr8", "space_group": "P2/m", "property": "relaxed structure and formation energy", "method": {"name": "r²SCAN+rVV10", "program": "dft", "known_error": "On compounds of Pa to Cm in our tests, with or without rVV10, it missed over 50 measured formation enthalpies by 0.07 to 0.08 eV per atom and 147 volumes by 2.2% on average."}, "notes": ["A learned potential took the relaxation's first steps, and DFT finished it. No distortion of lower symmetry was looked for, except any that an order of spins or orbitals brings, so the crystal may be unstable against one.", "The values with spin–orbit coupling rest on a further run, with no atom moved and the spins started along c. All the others leave it out. With Pa to Cm we haven't tested the coupling's effect on the formation energy against measurement, and it can differ much between functionals and between programs.", "The hull is built from a list of measured and predicted phases of these elements, in the same method. Most of those were relaxed by a learned potential and then loosely by DFT, which in a few left the potential's cell as it was.", "In our tests the cohesive energies of Th to Cm missed by up to 1 eV per atom.", "Without spin–orbit coupling, which lowers free atoms of Tl, Pb, Bi and Po, the cohesive energy is too high.", "The density takes Pu's mass number as 244.", "A label such as Br1 counts that element's sites, in the structure's order.", "The formation energy is relative to bcc K, fcc Pb, distorted δ-Pu (not its usual form, antiferromagnetic in r²SCAN+rVV10, unlike the real metal) and solid Br₂.", "Our list of phases has no other structure of this formula, so none was compared.", "A partly filled 5f shell has several states in r²SCAN, and a calculation can end in one that is up to 0.1 eV per atom above the lowest, with another gap and another ranking of the magnetic orders.", "The moments on plutonium are the spins alone, without the orbital moment, which opposes the spin and is usually as large or larger. The real moments on plutonium, and their order, may be quite different, or they may vanish. With five 5f electrons plutonium's real moment is about 1 μB at most, and with six it is zero, so a larger spin here doesn't mean a larger real moment.", "Plutonium has no stable isotope, so this crystal is radioactive.", "Its gap is called direct or indirect in the zone of the magnetic cell, which is twice as large as the crystal's primitive cell and folds its bands. r²SCAN puts the filled 5f levels of plutonium too high and the empty ones too low, so the real gap may be much wider than r²SCAN's, as it was by 1.5 to 2 eV in our tests of three dioxides.", "r²SCAN+rVV10 can choose the wrong magnetic order, or give one to a crystal that really has none."], "caution": "Some of these results are doubtful; see the notes after them.", "structure": {"cell": {"a": 7.384, "b": 8.95, "c": 6.769, "beta": 94.23}, "sites": [["K", "2i", 0, 0.2493, 0], ["Pb", "1g", 0.5, 0, 0.5], ["Pu", "1h", 0.5, 0.5, 0.5], ["Br", "2m", 0.2773, 0, 0.1286], ["Br", "2n", 0.2936, 0.5, 0.1481], ["Br", "4o", 0.273, 0.2753, 0.6242]], "relaxed_in": "r²SCAN+rVV10", "before_relaxation": {"source": "a calculated one from the Alexandria database", "space_group": "P2/m", "cell": {"a": 7.073, "b": 9.152, "c": 7.579, "beta": 92.63}, "sites": [["K", "2i", 0, 0.2478, 0], ["Pb", "1g", 0.5, 0, 0.5], ["Pu", "1h", 0.5, 0.5, 0.5], ["Br", "2m", 0.2585, 0, 0.1753], ["Br", "2n", 0.2879, 0.5, 0.1868], ["Br", "4o", 0.275, 0.2764, 0.6282]]}}, "values": {"formation_energy_eV_per_atom": -1.54, "energy_above_hull_meV_per_atom": 84, "cohesive_energy_eV_per_atom": 3.25, "band_gap_eV": 0.35, "gap_is_direct": true, "least_direct_gap_eV": 0.35, "density_g_per_cm3": 4.35, "volume_Å3_per_atom": 37.17, "magnetic_order": "antiferromagnetic", "kind_of_order_is_decided_in_this_method": false, "net_moment_μB_per_formula_unit": 0.0, "formation_energy_with_spin_orbit_eV_per_atom": -1.521, "band_gap_with_spin_orbit_eV": 0.36, "dimensions_of_bonding": 3, "is_polar": false, "nearest_neighbours_Å": {"Pu–Br": 2.73, "Pb–Br": 2.9, "K–Br": 3.11}, "neighbours": {"K": "6 Br (2 at 3.11, 2 at 3.23 and 2 at 3.37 Å) [KBr₆ octahedron, angles 76 to 105°]", "Pb": "6 Br (2 at 2.90 and 4 at 3.13 Å) [PbBr₆ octahedron, angles 76 to 104°]", "Pu": "6 Br (2 at 2.73 and 4 at 2.79 Å) [PuBr₆ octahedron]", "Br1": "1 Pb at 2.90 Å and 2 K at 3.11 Å", "Br2": "1 Pu at 2.73 Å and 2 K at 3.23 Å", "Br3": "1 Pu at 2.79 Å, 1 Pb at 3.13 Å and 1 K at 3.37 Å"}, "lowest_mixture_of_other_formulas": [{"formula": "K2PuBr6", "space_group": "P2_1/c", "share_of_atoms": 0.75, "formation_energy_eV_per_atom": -1.814, "structure_is_from": "Alexandria"}, {"formula": "PbBr2", "space_group": "Pnma", "share_of_atoms": 0.25, "formation_energy_eV_per_atom": -1.055, "structure_is_from": "the Materials Project"}], "energy_above_that_mixture_meV_per_atom": 84}, "notes_on_the_results": {"notes": ["The lowest orders that were compared lie within 1 meV per magnetic atom of each other, so in this method the crystal would order only below about 10 K, if at all, unless other pairs of spins couple more strongly.", "Through its 6 Br, Pb shares edges with 2 Pu. Through its 6 Br, Pu shares edges with 2 Pb. That count leaves out K.", "The magnetic order is undecided, since the lowest states are too close to rank with confidence.", "Spin–orbit coupling changes the gap by at most a third, and on average narrows the direct gaps by under a third of the least one, so the bands are taken not to be inverted by it.", "A run with spin–orbit coupling can settle in several states, so it was started both afresh and from the saved density of a run without the coupling. The start from the density gives the values with the coupling, since it ended 18 meV per Pu atom below the fresh start, which had a gap of 0.49 eV. These starts can't rule out a still lower state. Each run that read the density was on the DFT code, and its time includes a repeat of the run that saved it."]}, "run_times": {"relaxation_and_ground_state": ["The learned potential PET-OMat, first guess at the structure, which DFT may not use (12 atoms): 13 s on 4 vCPUs (Intel Xeon).", "r²SCAN+rVV10 single point (12 atoms, 24 k-points, spin-polarised): 2.1 min on 4 vCPUs (Intel Xeon).", "r²SCAN+rVV10 single point, 18 runs (spin-polarised): from 17 s (12 atoms, 36 k-points, light settings) to 2.1 min (24 atoms, 20 k-points, light settings) on 16 vCPUs (Intel Xeon), summing to 15 min.", "r²SCAN+rVV10 relaxation, 4 runs (spin-polarised): from 70 s (12 atoms, 90 k-points, 2 steps) to 8.8 min (12 atoms, 48 k-points, 26 steps) on 16 vCPUs (Intel Xeon), summing to 14 min.", "r²SCAN+rVV10 single point with band energies, 3 runs (24 atoms, spin-polarised): from 70 s (16 k-points, bands at 9 k-points) to 92 s (45 k-points, bands at 45 k-points) on 16 vCPUs (Intel Xeon), summing to 4.0 min.", "r²SCAN+rVV10+SOC single point with band energies, 4 runs (24 atoms, 16 k-points): from 9.7 min (bands at 9 k-points) to 83 min (with a search for the band edges over many further k-points) on 16 vCPUs (Intel Xeon), summing to 2.6 h.", "Together these used 50 vCPU-hours."]}}